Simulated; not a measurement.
{"property": "capture of carriers at a defect's level", "host": "silicon", "formula": "Si", "space_group": "Fd-3m", "defect": "C on a site of Si next to an interstitial Fe", "symbol": "C_Si–Fe_i", "level": "(+1/0)", "method": "Every value is calculated by DFT, and not measured, in our plane-wave PAW DFT code. Each is under its method's name: the screened hybrid HSE06; DD-r²SCAN, which is r²SCAN with a share of 1/ε∞ = 0.089 of unscreened exact exchange; the middle-range hybrid HISS; or plain r²SCAN, whose gap is too narrow. The cell has 216 sites, on r²SCAN's lattice, with a shifted 2×2×2 k-mesh and smooth cutoffs centred on 390 eV (HSE06 and HISS) and 510 eV (DD-r²SCAN and r²SCAN). Each charge's start came from a search of many sites, shapes and spins in r²SCAN and HSE06, on an earlier build. HSE06 relaxed those starts. To find two states that a downhill path joins, one charge's structure is then given the other charge and relaxed. Each method relaxed both states at those spins, and followed each along the line through the minima, with closed shells kept unpolarised. Lower electronic states were searched for at both minima's structures, and not at the other points. The points take a looser SCF tolerance than the default, which moved a test's energy by under 0.2 meV. Where the carrier leaves its orbital on the defect, the difference of the two curves is extended as a straight line. Levels have Kumagai and Oba's correction (Phys. Rev. B 89, 195205), and count from that method's own band edges. Cross-sections follow Alkauskas, Yan and Van de Walle (Phys. Rev. B 90, 075202), on each method's anharmonic curves. All take HSE06's electron–phonon coupling with the bands within 26 meV of the edge, uncorrected for the cell's charge, and a point charge's Sommerfeld factor at HSE06's harmonic mean mass. That analysis is by our own code. There is no spin–orbit coupling, dispersion term, vibrational entropy or narrowing of the gap by vibrations.", "lab_check": {"result": "This kind missed most of the marks that were set before it was compared with measurements. Only its levels passed. The figures are HSE06's, mostly for Si, Ge and GaN, and no gate oxide or silicon nitride was checked.", "levels": "Passed in HSE06 and DD-r²SCAN, and missed in the other two. 55 of 57 were found, and missed by 0.13 eV on average (10% of the gap), and by up to 0.67. DD-r²SCAN's missed by 0.13, HISS's by 0.18 and r²SCAN's by 0.28. Differences within a host missed by 0.14 eV, which is 90% of their mean size, though those over 0.2 eV had the right sign in 93% of pairs. The only three in oxides (Ga₂O₃ and ZnO) were all about 0.4 eV too shallow (34 to 71% of their depth). HSE06's gaps of GaN and AlN are 8% too narrow, and the other hybrids' 5 to 16% too wide. Oxides' gaps may be further off.", "relaxation_energies": "Missed. 20 were too large by 0.17 eV on average (53% of the measured mean), as an offset and not a factor, and the other hybrids' were larger still. In GaN about 0.07 eV of that comes from how the measured ones are defined. Changes within a host were good to 28%, and those over 0.1 eV had the right sign in 96% of pairs. Ten phonon energies were 37% too low, largely as they leave out the ions beyond the cell.", "light": "Missed. All 16 energies were too low, by 0.45 eV on average (17%; DD-r²SCAN's missed by 12% and HISS's by 11%) and by up to 1.3 in ZnO, though changes over 0.2 eV within a host all had the right sign. Ten widths in GaN were within 11% on average, but their order was unreliable.", "cross_sections": "Missed badly. 30 of 44 got a value. The 16 that release under three times their relaxation energy were off by a median factor of 10, and by up to 10⁵. The other 14 were off by a median factor of about 6,000, and by up to 10¹⁰ or more, nearly all too low, as were all 7 at attractive centres.", "barriers": "Missed. The cross-sections' own had a value for only 11, which missed by 0.02 eV on average, or as much as their size. Of the 16 classical barriers on the curves, 8 were under 0.1 eV, and the rest were 0.12 to 2.3 eV. So a high barrier or a small cross-section here doesn't show that the real capture is slow."}, "known_error": "A random sample, of 69 levels of 25 defects, was repeated in HSE06 in a cell about twice as large, at one k-point. In gaps over 2 eV the levels moved by 0.3% of the gap on average, the relaxation energies by 1.5% of their mean and the barriers by 5% of theirs. In narrower gaps those were 1.3%, 7% and 27%, the last mostly in a few cases. Cross-sections typically moved under twofold, but at worst by over 10⁵ (in Ge). By the later, fuller set of those repeats, about one in nine distances between the minima, and one in seven Huang–Rhys factors, moved by 10% or more. Searching 26 crossings in all coordinates changed their barriers by about 20% of their mean, and lowered 5 by over 0.1 eV. In a small cell, VASP's HSE06 repeated 172 sums of the two relaxation energies to 0.3% of their mean in the wider gaps, and to 0.5% in the narrower. In one more it ended in another electronic state, and was 55% higher. A barrier that rests on an extended curve is rough. Searching 61 defects again, with three times the random moves, found a lower state at 7 of their 183 stable charges (4%).", "definitions": "Q is the mass-weighted distance along the straight line from the higher charge's minimum (x = 0) to the lower's (x = 1). A charge's relaxation energy is its energy at the other's structure above its own minimum. Its phonon energy is from the cell's curvature along Q about that minimum, and its Huang–Rhys factor counts the phonons in its relaxation. A barrier on the curves is the least classical energy at which the two states meet, with the carrier at its band's edge. Tunnelling or a crossing off the line can make a real activation energy far lower, and a repulsive centre's field adds to it. Marcus's is (released − λ)²/4λ, for the mean relaxation energy λ, where the two are within twofold. A capture is inverted if it releases more than the final charge's relaxation energy. Light's energies are vertical ones, between the level and that band's edge. They're given where they lie in the gap and both charges keep the carrier on the defect, and don't show that it glows. A width is at half height, for a Gaussian. It takes one vibration along the line for all those in the cell, and so is narrower than they would give wherever soft and stiff ones both take part. A cross-section is for direct capture by many phonons alone, into one final structure, and is the coefficient over √(3kT/m), with the density-of-states mass. It leaves out capture through excited or hydrogen-like states, other vibrations, Auger capture and light, so a real one can be far larger. The carrier is taken to be in its band, though many oxides trap holes by themselves. A host's atom between the sites, with an empty site beside it, has sometimes just swung aside by about 1 Å, with its bonds whole. A small v is a vacancy.", "notes_with_values_in_HSE06_unless_they_name_another_method": ["Some of these results are doubtful; see the notes after them."], "band_gap_eV": {"HSE06": 1.14, "DD-r²SCAN": 1.15, "HISS": 1.42, "r²SCAN": 0.77}, "level_above_valence_band_eV": {"HSE06": 1.02, "DD-r²SCAN": 0.85, "HISS": 1.38, "r²SCAN": 0.48}, "distance_between_the_minima_u½Å": {"HSE06": 1.18, "DD-r²SCAN": 1.41, "HISS": 0.85, "r²SCAN": 1.34}, "longest_move_of_an_atom_Å": {"HSE06": 0.06, "DD-r²SCAN": 0.08, "HISS": 0.04, "r²SCAN": 0.08}, "states": [{"charge": 1, "net_spin_μB": 3, "structure_in_HSE06": "One C lies on a 4-fold site of Si, with 4 Si at 2.00 to 2.04 Å and 1 Fe at 2.32 Å. One Fe lies between the sites, with 1 C at 2.32 Å and 9 Si at 2.38 to 2.81 Å. Those two atoms are 2.32 Å apart.", "relaxation_energy_eV": {"HSE06": 0.09, "DD-r²SCAN": 0.13, "HISS": 0.05, "r²SCAN": 0.11}, "phonon_energy_meV": {"HSE06": 23, "DD-r²SCAN": 23, "HISS": 25, "r²SCAN": 22}, "Huang_Rhys_factor": {"HSE06": 4.0, "DD-r²SCAN": 5.7, "HISS": 2.2, "r²SCAN": 5.1}}, {"charge": 0, "net_spin_μB": 2, "structure_in_HSE06": "One C lies on a 4-fold site of Si, with 4 Si at 1.98 to 2.07 Å and 1 Fe at 2.21 Å. One Fe lies between the sites, with 1 C at 2.21 Å and 9 Si at 2.40 to 2.80 Å. Those two atoms are 2.21 Å apart.", "relaxation_energy_eV": {"HSE06": 0.06, "DD-r²SCAN": 0.1, "HISS": 0.04, "r²SCAN": 0.09}, "phonon_energy_meV": {"HSE06": 20, "DD-r²SCAN": 22, "HISS": 21, "r²SCAN": 22}, "Huang_Rhys_factor": {"HSE06": 3.1, "DD-r²SCAN": 4.6, "HISS": 1.7, "r²SCAN": 4.2}}], "electron_capture": {"reaction": "C_Si–Fe_i(+1) + e⁻ → C_Si–Fe_i(0)", "centre": "attractive", "energy_released_eV": {"HSE06": 0.13, "DD-r²SCAN": 0.3, "HISS": 0.05, "r²SCAN": 0.3}, "barrier_rests_on_an_extended_curve_in": "HSE06, DD-r²SCAN, HISS and r²SCAN", "barrier_on_the_curves_eV": {"HSE06": 0.02, "DD-r²SCAN": "0.1 to over 2.5, by where the extension begins", "HISS": 0.0, "r²SCAN": "0.1 to 0.7, by where the extension begins"}, "Marcus's_barrier_eV": {"HSE06": 0.01, "DD-r²SCAN": 0.07, "HISS": 0.0, "r²SCAN": 0.09}, "emitted_light_eV": {"HSE06": 0.06, "DD-r²SCAN": 0.2, "r²SCAN": 0.2}, "its_width_at_0_K_eV": {"DD-r²SCAN": 0.1, "r²SCAN": 0.09}, "absorbed_light_that_frees_the_carrier_eV": {"HSE06": 0.22, "DD-r²SCAN": 0.43, "HISS": 0.1, "r²SCAN": 0.41}, "doubts_on_the_cross_section": "With the coupling at C_Si–Fe_i(+1) instead, HSE06 gives 3e-14 cm². A value over 1.3e-13 cm² passes what s-wave scattering allows at 300 K, so it only shows that the capture is very fast.", "direct_multiphonon_cross_section_at_300_K_cm²": {"HSE06": 9e-13, "HISS": 7.2e-13}, "its_range_among_the_hybrids_in_decades": 0.1, "in_HSE06": {"coupling_eV_per_u½Å": 0.074, "coupling_taken_at": "C_Si–Fe_i(0)", "Sommerfeld_factor_at_300_K": 7.4, "coefficient_at_300_K_cm³_per_s": 1.9e-05, "cross_section_cm²": {"150 K": 1.4e-12, "450 K": 6.5e-13}, "its_activation_energy_near_300_K_eV": -0.02}}, "hole_capture": {"reaction": "C_Si–Fe_i(0) + h⁺ → C_Si–Fe_i(+1)", "centre": "neutral", "energy_released_eV": {"HSE06": 1.02, "DD-r²SCAN": 0.85, "HISS": 1.38, "r²SCAN": 0.48}, "barrier_rests_on_an_extended_curve_in": "HSE06, DD-r²SCAN, HISS and r²SCAN", "barrier_on_the_curves_eV": {"HSE06": 1.21, "DD-r²SCAN": "0.8 to 1.2, by where the extension begins", "HISS": "over 2.5", "r²SCAN": 0.26}, "Marcus's_barrier_eV": {"HSE06": "over 2.5", "DD-r²SCAN": 1.18, "HISS": "over 2.5", "r²SCAN": 0.33}, "emitted_light_eV": {"HSE06": 0.92, "DD-r²SCAN": 0.72, "HISS": 1.32, "r²SCAN": 0.36}, "its_width_at_0_K_eV": {"HSE06": 0.12, "DD-r²SCAN": 0.14, "HISS": 0.1, "r²SCAN": 0.13}, "absorbed_light_that_frees_the_carrier_eV": {"HSE06": 1.08, "DD-r²SCAN": 0.95, "HISS": 1.41, "r²SCAN": 0.57}, "doubts_on_the_cross_section": "In HSE06 the capture releases over three times its relaxation energy, where one vibration gives far too little, and other routes usually take over.", "direct_multiphonon_cross_section_at_300_K_cm²": {"HSE06": "under 1e-24", "HISS": "under 1e-24", "r²SCAN": 7e-21}, "in_HSE06": {"coupling_eV_per_u½Å": 0.0003, "coupling_taken_at": "C_Si–Fe_i(+1)", "Sommerfeld_factor_at_300_K": 1.0}}, "agreement_between_methods": {"the_level_lies": {"in the gap's upper half": "HSE06, DD-r²SCAN, HISS and r²SCAN"}, "the_lower_barrier_on_the_curves_is": {"the electron's": "HSE06 and HISS"}, "the_electron's_capture_is": {"inverted": "HSE06, DD-r²SCAN, HISS and r²SCAN"}, "the_hole's_capture_is": {"inverted": "HSE06, DD-r²SCAN, HISS and r²SCAN"}, "range_of_λ_among_the_hybrids_as_percent_of_its_mean": 88}, "atoms_in_HSE06": {"orbital_that_takes_the_carrier": "By Löwdin's projections at x = 0.5 and one k-point, which can make like atoms differ, it has 19% on Fe1 (mostly d), 7% on Si2 (mostly p), 7% on Si3 (mostly p), 6% on Si4 (mostly p) and 6% on C1 (mostly s), and 13% on the half of the atoms that is furthest from the defect.", "bonds_and_near_distances_that_change_most_Å_from_+1_to_0": ["C1–Fe1 2.319 → 2.209", "Si2–Si5 2.527 → 2.453", "Si7–Si4 2.527 → 2.453", "Si6–Si3 2.528 → 2.453", "Si2–C1 2.043 → 2.073", "C1–Si4 2.043 → 2.072"], "columns": "atom | place at x = 0, in Å from the defect's middle | move to x = 1, in Å | moments at x = 0 and 1, in μB", "nearest_atoms": ["Fe1 | -0.67 0.67 0.67 | 0.04 -0.04 -0.04 | 2.60 2.42", "C1 | 0.67 -0.67 -0.67 | -0.03 0.03 0.03 | 0.01 0.00", "Si1 | 1.82 -1.82 -1.82 | -0.04 0.04 0.04 | 0.01 0.00", "Si2 | 1.86 0.51 0.50 | 0.03 0.03 0.03 | 0.01 -0.05", "Si3 | -0.51 -1.86 0.51 | -0.03 -0.03 0.03 | 0.01 -0.05", "Si4 | -0.51 0.51 -1.86 | -0.03 0.03 -0.03 | 0.01 -0.05", "Si5 | 0.65 2.07 2.07 | 0.04 -0.03 -0.03 | 0.06 0.03", "Si6 | -2.07 -0.65 2.07 | 0.03 -0.04 -0.03 | 0.06 0.03", "Si7 | -2.07 2.07 -0.65 | 0.03 -0.03 -0.04 | 0.06 0.03", "Si8 | -0.73 0.73 3.48 | 0.01 -0.01 -0.04 | 0.00 -0.01", "Si9 | -3.48 0.73 0.73 | 0.04 -0.01 -0.01 | 0.00 -0.01", "Si10 | -0.73 3.48 0.73 | 0.01 -0.04 -0.01 | 0.00 -0.01"]}, "curves_in_HSE06": {"columns": "x | Q in u½Å | the cell's energy in eV above its own minimum, of C_Si–Fe_i(+1) | of C_Si–Fe_i(0). Brackets mark a point that the curve leaves out, as one charge's electrons are changing their state there or before it, and a dash one that wasn't obtained.", "points": ["-5.84 | -6.91 | 2.595 | –", "-4.22 | -4.99 | 1.392 | –", "-2.70 | -3.19 | 0.585 | –", "-1.25 | -1.48 | 0.131 | (0.291)", "0.00 | 0.00 | 0.000 | 0.064", "0.25 | 0.30 | 0.006 | 0.037", "0.50 | 0.59 | 0.022 | 0.017", "0.75 | 0.89 | 0.051 | 0.004", "1.00 | 1.18 | 0.092 | 0.000", "2.44 | 2.89 | 0.595 | 0.169", "3.64 | 4.31 | 1.432 | 0.656", "4.67 | 5.52 | (2.188) | 1.461", "5.61 | 6.64 | – | 2.667"]}, "host_crystal": {"primitive_cell_Å": ["0.0000 2.7221 -2.7221", "-2.7221 -2.7221 0.0000", "0.0000 2.7221 2.7221"], "supercell_matrix": [[-3, -6, -3], [-3, 0, 3], [-3, 0, -3]], "nearest_image_Å": 16.3, "means_over_directions_in_HSE06": {"optical_permittivity": 11.22, "static_permittivity": 11.2}, "masses_of_one_band_and_valley_in_HSE06": {"electron": {"density_of_states": 0.32, "harmonic_mean": 0.26}, "hole": {"density_of_states": 0.57, "harmonic_mean": 0.22}}}, "notes_on_the_results": {"notes_with_values_in_HSE06_unless_they_name_another_method": ["This C_Si–Fe_i(0) lies 0.17 eV above the lowest that was found at that charge, and so is metastable. The level between the two charges' lowest states is at 0.84 eV from the valence band's edge.", "In the search for starts this pair at +1 and 0 lay above its separated parts at every Fermi level, so there it isn't bound, and would last only while they can't move.", "In DD-r²SCAN and r²SCAN the range of the electron's barrier includes an extension from a point at which two orbitals seem to mix, which tends to be too high."]}, "run_times": ["HSE06 relaxation and search for lower electronic states in our DFT code, 4 runs (217 atoms): 44 to 166 s each on one H100.", "HSE06 in our DFT code: both charges' relaxations, the points of both curves, and the searches for lower electronic states (217 atoms): 622 s on one H100.", "HSE06 relaxation of the perfect supercell, and band edges in the primitive cell, in our DFT code (216 atoms): 16 s on one H200.", "HSE06 electron–phonon couplings with the band edges in our DFT code (217 atoms): 536 s on one H100.", "DD-r²SCAN in our DFT code: both charges' relaxations, the points of both curves, and the searches for lower electronic states (217 atoms): 1,115 s on one H100.", "DD-r²SCAN relaxation of the perfect supercell, and band edges in the primitive cell, in our DFT code (216 atoms): 21 s on one H200.", "HISS in our DFT code: both charges' relaxations, the points of both curves, and the searches for lower electronic states (217 atoms): 642 s on one H100.", "HISS relaxation of the perfect supercell, and band edges in the primitive cell, in our DFT code (216 atoms): 29 s on one H200.", "r²SCAN in our DFT code: both charges' relaxations, the points of both curves, and the searches for lower electronic states (217 atoms): 5,403 s on 32 vCPUs (AMD EPYC 9755).", "r²SCAN relaxation of the perfect supercell, and band edges in the primitive cell, in our DFT code (216 atoms): 48 s on 32 vCPUs (AMD EPYC)."]}